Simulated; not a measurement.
{"formula": "Mn5VO12", "space_group": "C2/m", "property": "a calculation that gave no result", "of": {"calculation": "magnetocrystalline anisotropy", "settings": {"functional": "r2SCAN", "self-consistent": false}}, "method": {"name": "magnetocrystalline anisotropy, for the crystal as relaxed in r²SCAN+U+rVV10 (U = 1.7 eV on Mn and 1 eV on V)", "program": "dft"}, "notes": ["The remaining notes are on the crystal's structure and ground state.", "In our tests on oxides, the gap in r²SCAN with a U missed measured ones by 0.5 eV on average, and was about as often too wide as too narrow.", "r²SCAN+U+rVV10 can choose the wrong magnetic order, or give one to a crystal that really has none."], "caution": "The crystal's structure or ground state is in some doubt; see the notes after the results.", "structure": {"cell": {"a": 4.954, "b": 8.668, "c": 8.963, "beta": 79.86}, "sites": [["Mn", "2a", 0, 0, 0], ["Mn", "4g", 0, 0.3333, 0], ["Mn", "4h", 0, 0.1679, 0.5], ["V", "2d", 0, 0.5, 0.5], ["O", "4i", 0.2048, 0, 0.3938], ["O", "4i", 0.3679, 0, 0.8932], ["O", "8j", 0.2012, 0.3285, 0.3914], ["O", "8j", 0.1322, 0.1666, 0.1066]], "relaxed_in": "r²SCAN+U+rVV10 (U = 1.7 eV on Mn and 1 eV on V)", "starting_structure": "a calculated one from the Materials Project"}, "ground_state": {"method": "r²SCAN+U+rVV10", "program": "dft", "energy_above_hull_meV_per_atom": 117, "magnetic_order": "ferromagnetic", "kind_of_order_is_decided_in_this_method": false}, "notes_on_the_results": {"notes": ["The anisotropy is not settled, since the spins' response to spin–orbit coupling comes out unstable. An unstable response may be the method's fault, or the calculated collinear order may be no minimum.", "The remaining notes are on the crystal's structure and ground state.", "The magnetic order is undecided, since the lowest states are too close to rank with confidence."]}, "run_times": {"this_calculation": ["r²SCAN single point with force-theorem magnetic anisotropy, stopped by an error, 3 runs (18 atoms, 108 k-points, spin-polarised): 50 s to 1.8 min each on 16 vCPUs (AMD EPYC), summing to 3.7 min."]}}